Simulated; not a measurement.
{"formula": "Sc2S", "space_group": "P4/nmm", "property": "surface energy and work function", "of": {"face": "(1 0 0)", "termination": "half a plane of Sc2S, with Sc2S at 1.82 Å beneath it as cut"}, "method": {"name": "r²SCAN on a slab", "program": "dft", "known_error": "In our r²SCAN tests on four faces of Fe and Ni, work functions were 0.25 to 1.0 eV too low, and Fe's mean surface energy matched measurement; other magnets' are untested."}, "notes": ["The slab was started in the crystal's magnetic order, and no other was tried at the face.", "The surface stress is rough: in our test on one face of a metal, it went from 0.8 to 1.9 N/m with the mesh and the thickness.", "The cut leaves half of one plane on each side, and a face that ends in a whole plane can have very different values.", "The cut breaks 29.5 Sc–Sc (3.14 to 3.65 Å) and 11.8 Sc–S (2.59 Å) bonds per nm², for the two new faces together.", "The slab is bare and stoichiometric. A learned potential (PET-OMat) chose its cut and starting positions, from which r²SCAN relaxed it. A reconstruction may have been missed, and no other thickness was tried."], "caution": "The crystal's structure or ground state is in some doubt; see the notes after the results.", "structure": {"origin_choice": 2, "cell": {"a": 3.65, "c": 9.279}, "sites": [["Sc", "2c", 0.25, 0.25, 0.0963], ["Sc", "2c", 0.25, 0.25, 0.6456], ["S", "2c", 0.25, 0.25, 0.3696]], "relaxed_in": "r²SCAN", "starting_structure": "a calculated one from the Open Quantum Materials Database", "slab": {"atoms": 36, "thickness_A": 11.0, "surface_cell": {"a": 3.65, "b": 18.56, "gamma": 90.0}}}, "values": {"surface_energy_J_per_m2": 1.29, "work_function_eV": 3.32, "tensile_surface_stress_averaged_over_directions_N_per_m": 1.3, "outer_atoms_move_out_from_slab_middle_A": {"Sc": -0.21, "S": 0.11}}, "ground_state": {"method": "r²SCAN", "program": "dft", "energy_above_hull_meV_per_atom": 21, "magnetic_order": "ferromagnetic"}, "notes_on_the_results": {"notes": ["Another cut of this face gives 1.24 J/m².", "The remaining notes are on the crystal's structure and ground state.", "Learned potentials relaxed some other structures of this formula and put them higher, and DFT didn't calculate them, so one may still be lower.", "DFT often gives a metal weak moments that the real one lacks, so this one's may not be real."]}, "run_times": {"this_property": ["The learned potential PET-OMat, first guess at the structure, which DFT may not use (6 atoms): 8 s on 4 vCPUs (AMD EPYC).", "The learned potential PET-OMat, screening and relaxations of candidate slabs, 3 runs (at most 96 atoms): from 33 s (1 face) to 2.2 min (14 faces) on 16 vCPUs (AMD EPYC), summing to 3.9 min.", "r²SCAN relaxation in a fixed cell (12 atoms, 100 k-points, spin-polarised, cell with vacuum, 4 steps): 72 s on 4 vCPUs (Intel Xeon 6975P-C).", "r²SCAN relaxation in a fixed cell, 3 runs (spin-polarised, cell with vacuum, 5 steps): from 94 s (18 atoms, 40 k-points) to 6.2 min (36 atoms, 20 k-points) on 16 vCPUs (Intel Xeon), summing to 10 min.", "r²SCAN single point, 2 runs (spin-polarised): 3.5 min (6 atoms, 1,716 k-points) and 3.7 min (12 atoms, 225 k-points, cell with vacuum) on 4 vCPUs.", "r²SCAN single point, 5 runs (spin-polarised): from 20 s (6 atoms, 1,620 k-points) to 5.8 min (36 atoms, 45 k-points, cell with vacuum) on 16 vCPUs, summing to 10 min.", "r²SCAN single point (6 atoms, 1,575 k-points, spin-polarised): 25 s on 4 vCPUs (Intel Xeon 6975P-C).", "Together these used 7.0 vCPU-hours.", "These runs were for 4 cuts of its faces together."]}}